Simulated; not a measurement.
{"defect": "In in place of Al", "place": "0.1 Å into the amorphous InGa₃Zn₂O₈ from interface 1, amorphous InGa₃Zn₂O₈ under amorphous Al₂O₃", "stack": "amorphous Al₂O₃ on amorphous InGa₃Zn₂O₈", "series": ["In on the Al site of amorphous Al₂O₃ in a stack of amorphous Al₂O₃ on amorphous InGa₃Zn₂O₈, by its depth at interface 1, amorphous InGa₃Zn₂O₈ under amorphous Al₂O₃"], "model": "The clean cell has 270 atoms and is 11.0 × 11.0 Å in the plane. It repeats 14 Å of amorphous InGa₃Zn₂O₈ and 11 Å of amorphous Al₂O₃, with no vacuum. The periodic stack has 14 Å of amorphous InGa₃Zn₂O₈ and 11 Å of amorphous Al₂O₃, with two abrupt interfaces and no hydrogen. Both glasses were melted and quenched together, with walls to keep their cations from mixing, on the learned potential NEP89, and then annealed on the learned potential PET-MAD, while a restraint kept the layers from polarising along the normal. This one was chosen from 8 that r²SCAN relaxed, by their energies, gaps, built-in fields and odd coordinations. It was quenched as InGaZnO₄, and Ga then replaced half of the In, evenly in depth and on the sites with fewer neighbours. r²SCAN aged it by keeping whichever of 1022 local disturbances lowered it, and relaxed its atoms and its period at a fixed area. The glass rearranged on that replacement, with atoms moving by up to 2.2 Å, so a site may have other neighbours than in the InGaZnO₄ stack. It is one model of many possible local structures.", "method": "Plane-wave PAW DFT in our DFT code, with waves that fade out about a cutoff of 510 eV and end at 561, the one k-point (¼, ¼, ¼) and 0.01 eV of Gaussian smearing. The meta-GGA r²SCAN and the screened hybrid HSE06 each relaxed all the atoms, at a fixed lattice. The learned potential PET-MAD, which knows no charge, relaxed 40 starts near this site and proposed 8 forms. Rough neutral single points, and then the relaxed states' orbitals, suggested which charges could be stable with the Fermi level between about 0.0 and 4.5 eV on HSE06's scale below. No charge past ±4 was tried, nor past ±2 in a cell that differs from the clean one only by an O atom or an added H. r²SCAN relaxed the likeliest forms, and some that were built by rule, with the charge 0 or −1. In each charge that it held, it also relaxed any new form among the lowest two that another learned potential found from those forms and 32 or more distortions. That search had two rounds, whose starts and forms are counted together, repeats included. The second had more and other distortions, and handed up to twice as many forms to r²SCAN. HSE06 relaxed the lowest of them and further starts, with the charge 0 or −1. Each charge's lowest state was then solved again, in every functional, with a free spin and a search for lower electronic states. A charge counts only if it stays at the defect. Its periodic images are removed by this study's own solution of Komsa and Pasquarello's model, with a Gaussian charge and a fitted dipole between layers of calculated permittivity, lined up at the far atoms. As a check, HSE06 relaxed each state again in a cell of twice the area, without that search. A layer's band edges are calculated apart, in the same functional on a k-mesh, and lined up by the potential at its inner atoms. They are the bulk material's, and lack a thin layer's confinement, though a monolayer's are those of the lone sheet. A crystal's have r²SCAN's shift from spin–orbit coupling, which nothing else has, and a glass's lie in the tails of its bands. No energy has vibrations or temperature.", "known_errors": "Against 10 measured levels of dangling bonds at Si and SiC under SiO₂, HSE06 was 0.58 eV off on average (28% of the gap). That failed our check, as it did no better between like cases than predicting no change. On Si its +1/0 levels were on average 0.31 eV too low (28%), and its 0/−1 levels 0.13 eV too high (12%). On SiC those of a C adatom over a second-layer C, which may not be the measured centre, were 2.01 eV too high (62%). Against 46 measured levels of main-group defects in bulk crystals, placed in the middle of such stacks' channels, HSE06 gave a value for 43, and was 0.13 eV off on average (7% of the gap). That missed our marks, but beat predicting no change between like cases. Against 24 measured levels of transition metals placed likewise, HSE06 was 0.18 eV off on average (13% of the gap). That passed our check. Against 9 measured levels in insulators, which are less surely assigned, HSE06 gave a value for 7, and was 0.54 eV off on average (8% of the insulator's calculated gap), mostly too low. That missed our marks, but beat predicting no change between like cases. Against 36 measured valence offsets at insulators, HSE06 was 0.73 eV off on average (36% of their size), mostly too low. That missed our marks, but beat predicting no change between like cases. HSE06's isotropic hyperfine couplings were a median of 22% from 9 measured ones. That missed our marks, but beat predicting no change between like cases. A 4×4 k-mesh moved r²SCAN's formation energies of seven defects by up to 0.03 eV (about 1%) in a stack on Si that is 12 Å wide, and a Si vacancy's by 0.18 eV (about 5%) in one of 11 Å. The search for forms had one round unless the method says two, and it can miss a lower one, above all in a glass. After one round, a harder search put some charge over 0.1 eV lower in r²SCAN in 18 of 70 random defects, by 0.55 eV on average (19% of those formation energies) and up to 1.3. After two, a third round did so in 8 of 50 others, by 0.47 eV on average (23% of those formation energies) and up to 1.0. A state with fewer than two unpaired electrons had our DFT code's light search for lower electronic states, and its standard one lowered none of 180 such states. In 139 defects, VASP's r²SCAN levels on the same structures differed by 0.02 eV on average (0.8% of the first layer's HSE06 gap).", "notes": ["None of the other charges that were tried gave HSE06 a deep level in that range. This cell can't show a shallow level.", "In HSE06 the valence band of amorphous Al₂O₃ reaches into the gap of amorphous InGa₃Zn₂O₈, to 0.26 eV, so a level or a Fermi level under that lies in that band."], "conventions": "Edges, levels and orbitals count from each functional's own valence edge of amorphous InGa₃Zn₂O₈, where that layer comes nearest to the defect. A formation energy has the Fermi level there, and exchanges atoms with tetragonal In and fcc Al. A solid element has its r²SCAN structure, a dense k-mesh, and no spin unless it's Cr, Mn, Fe, Co or Ni. A hybrid's energy for a metal is a doubtful zero, as the program often warned there of an unstable state, and its search lowered Co and Ni by 0.1 to 0.3 eV an atom. Atoms keep their numbers in the clean stack. The near atoms' places count from the defect's centre, with z across the layers. Each is at its periodic image nearest that, so a bond may cross the cell's edge. An IAO charge is an atom's charge in our DFT code's intrinsic atomic orbitals.", "the_site_in_the_clean_stack_in_HSE06": {"atoms": [{"atom": "Al149", "bonds_angstrom": ["O 1.750", "O 1.772", "O 1.779", "O 1.845", "O 2.184"], "iao_charge": 1.29}]}, "band_edges_eV": {"HSE06": {"amorphous InGa₃Zn₂O₈": {"valence": 0.0, "conduction": 2.86}, "amorphous Al₂O₃": {"valence": 0.26, "conduction": 5.7}}, "HISS": {"amorphous InGa₃Zn₂O₈": {"valence": 0.0, "conduction": 3.81}, "amorphous Al₂O₃": {"valence": 0.2, "conduction": 6.71}}, "TASK": {"amorphous InGa₃Zn₂O₈": {"valence": 0.0, "conduction": 2.71}, "amorphous Al₂O₃": {"valence": 0.15, "conduction": 6.27}}, "r²SCAN": {"amorphous InGa₃Zn₂O₈": {"valence": 0.0, "conduction": 1.71}, "amorphous Al₂O₃": {"valence": 0.19, "conduction": 4.57}}}, "lowest held charges as the Fermi level rises through the gap of amorphous InGa₃Zn₂O₈": {"HSE06": ["0"], "HISS": ["0"], "TASK": ["0"], "r²SCAN": ["0"]}, "charge_states": [{"charge": "0", "formation_energy_eV": {"HSE06": 4.88, "HISS": 4.99, "r²SCAN": 4.69}, "in_HSE06": {"net_spin_moment_mu_B": 0, "atoms": [{"atom": "In271", "bonds_angstrom": {"O105": 2.004, "O134": 2.007, "O204": 2.034, "O130": 2.102, "O82": 2.281}, "iao_charge": 1.26}], "new_bonds_angstrom": {"O82–In271": 2.28, "O105–In271": 2.0, "O130–In271": 2.1, "O134–In271": 2.01, "O204–In271": 2.03}, "largest_move_of_a_host_atom_angstrom": {"within 5 Å": 0.3, "beyond": 0.08}, "included_correction_for_periodic_images_eV": 0.0, "near_atoms_angstrom": {"In271": [0.0, 0.0, 0.0], "O105": [0.58, 1.76, -0.75], "O134": [-1.78, -0.03, 0.93], "O204": [1.49, -1.37, 0.18], "O130": [-0.04, -0.59, -2.02], "O82": [0.84, 0.21, 2.11], "Al172": [1.48, -1.57, 1.99], "O229": [-0.55, -2.13, 1.98], "Ga8": [1.04, -2.6, -1.05], "Al171": [-1.36, -0.58, 2.62], "Al169": [0.64, 3.05, 0.38], "In40": [0.65, 1.33, -2.79], "O117": [-0.76, -2.96, -0.99], "In31": [-1.94, -1.49, -2.19], "O112": [-2.84, 0.38, -1.65], "Al179": [-3.36, 0.02, 0.0], "Al153": [2.5, 1.07, 2.05]}}, "change of HSE06's formation energy in a cell of twice the area, eV": -0.02}], "to_add_to_HSE06's_formation_energies_eV": {"with Al from amorphous Al₂O₃ that is in equilibrium with the element O": -7.49}, "charges_tried_and_not_held": {"HSE06": {"−1": "an electron lay in the stack's own empty states, wholly or in part"}, "r²SCAN": {"−1": "an electron lay in the stack's own empty states, wholly or in part"}}, "agreement_of_the_functionals": {"formation_energies_of_one_sign": "1 of 1"}, "run_times": ["r²SCAN relaxation in our DFT code, 6 runs (270 atoms): 85 to 422 s each on 16 vCPUs (AMD EPYC, Intel Xeon).", "search of the defect's forms with the learned potential PET-MAD, 2 runs (270 atoms): 184 to 240 s each on 16 vCPUs (Intel Xeon).", "r²SCAN single point with a search for lower states in our DFT code, 2 runs (270 atoms): 137 to 164 s each on 16 vCPUs (AMD EPYC).", "r²SCAN rough single points on the proposed forms in our DFT code (270 atoms): 144 s on 16 vCPUs (AMD EPYC).", "relaxations with a learned potential, and not DFT, 2 runs (270 atoms): 8 to 9 s each on one shared H100.", "HSE06 relaxation in our DFT code, 2 runs (270 to 540 atoms): 25 to 29 s each on one H200.", "HSE06 single point with a search for lower states in our DFT code, 2 runs (270 atoms): 588 to 653 s each on 32 vCPUs (AMD EPYC).", "HSE06 relaxation in our DFT code (270 atoms): 648 s on 16 vCPUs (Intel Xeon).", "HSE06 relaxation in our DFT code (270 atoms): 475 s on 32 vCPUs (AMD EPYC).", "HISS single point with a search for lower states in our DFT code, 2 runs (270 atoms): 559 to 1,186 s each on 32 vCPUs (AMD EPYC, Intel Xeon).", "TASK single point with a search for lower states in our DFT code, 2 runs (270 atoms): 145 s each on 16 vCPUs (AMD EPYC).", "HSE06 relaxation in our DFT code (540 atoms): 59 s on one H100."]}